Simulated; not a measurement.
{"material": "amorphous Ge₁₇Se₈₃", "family": "infrared chalcogenide glasses", "design": {"base": "Se", "second": "Ge", "second_percent": 17, "third": null, "third_percent": 0, "fourth": null, "fourth_percent": 0}, "nominal_atomic_percent": {"Ge": 17.0, "Se": 83.0}, "method": "A learned potential (a NEP) cooled 6 melts of about 100 atoms (starting temperature 1200 K) at 0.7 K/ps, under 0.3 GPa, and another, PET-MAD, annealed them. r²SCAN+rVV10 then relaxed each glass's atoms and volume at 0 K. The melts were cooled under a load, which was chosen to bring six trial glasses near their measured densities. So fast a quench leaves more disorder than a real glass has, and the composition may really crystallise or unmix. VASP then calculated the cells in r²SCAN+rVV10 at one k-point, without spin. A cell counts as relaxed if no force is over 0.15 eV/Å. A learned potential proposes how the ions follow a strain or a field, and directions in which it slides are pinned. That can leave one cell's modulus a fifth too high. The moduli are Voigt's averages, an upper bound. Neighbours are counted within 0.4 Å of the sum of their covalent radii but not across four-membered rings, and their means are over the atoms. The mean bond length averages each kind of bond's median. The formation energy is from the elements' crystals and molecules, whose runs had their own cutoff and k-meshes, with no correction. The electrons' responses are plain r²SCAN's. The spectrum is of independent electrons on a finer mesh, with the empty bands raised by HSE06's shift. Tauc's line is fitted where α is 100,000 to 400,000 per cm. The index is at 1550 nm, from that spectrum alone. The index leaves out the defects' absorption, below the Tauc gap or under 0.25 eV in r²SCAN. A nearly gapless cell's index can be a fifth from the others'.", "check_against_measurements": {"summary": "Against measurements on chalcogenide films and glasses, this method's mean error, and its root-mean-square error in a change, were: density 3% low and 4% (32 cases, and 1 with no value); Young's modulus 14% low and 20% (32 cases); index 7% high and 11% (18 cases); dielectric constant κ 4% high and 24% (8 cases, and 2 with no value); Tauc gap 22% low and 29% (27 cases). Over amorphous materials of all sorts, they were 1% high and 2% for 50 bond lengths, and 1% high and 13% for 53 coordination numbers. Between like materials the Tauc gap did no better than predicting no change. There were too few cases to judge dielectric constant κ. No formation energy or thermal conductivity was compared.", "properties": {"density": {"bar": "met", "least_change_taken_as_resolved": "10%"}, "Young's modulus": {"bar": "missed, with an error in a change of 20%, against a bar of 13% and 44% for predicting no change", "least_change_taken_as_resolved": "22%"}, "refractive index": {"bar": "missed, with an error in a change of 11%, against a bar of 3.5% and 22% for predicting no change", "least_change_taken_as_resolved": "13%"}, "mean bond length": {"bar": "missed, with an error in a change of 2.7% among films, against a bar of 2% and 22% for predicting no change", "least_change_taken_as_resolved": "4%"}, "mean coordination number": {"bar": "missed, with an error in a change of 13% (15% among films), against a bar of 10% and 69% for predicting no change", "least_change_taken_as_resolved": "17%"}}, "failed": {"Tauc gap, between like materials": "an error in a change of 29%, against a bar of 9% and 24% for predicting no change"}}, "remarks": ["Tauc's line is fitted to the cells' mean r²SCAN spectrum of independent electrons, raised by that much, where α is 100,000 to 400,000 cm⁻¹."], "density_g_per_cm3": {"mean": 4.158, "standard_error": 0.018, "cells": 6}, "youngs_modulus_gpa": {"mean": 11.897, "standard_error": 0.307, "cells": 6}, "refractive_index": {"mean": 2.47, "standard_error": 0.019, "cells": 4}, "static_dielectric_constant": {"mean": 7.441, "standard_error": 0.181, "cells": 4}, "tauc_gap_ev": {"mean": 1.736, "standard_error": 0.053, "cells": 4}, "mean_coordination": {"mean": 2.343, "standard_error": 0.003, "cells": 6}, "mean_bond_length_angstrom": {"mean": 2.371, "standard_error": 0.001, "cells": 6}, "formation_energy_ev_per_atom": {"mean": -0.068, "standard_error": 0.001, "cells": 6}, "reuss_lower_bound_on_youngs_modulus_gpa": 9.848, "neighbours": {"Ge": {"Se": {"number": 4.0, "median_distance_angstrom": 2.383}}, "Se": {"Ge": {"number": 0.819, "median_distance_angstrom": 2.383}, "Se": {"number": 1.185, "median_distance_angstrom": 2.356}}}, "spectrum": {"note": "Near and below the gap it includes the defect states that so fast a quench leaves.", "photon_energy_ev": [0.7, 1.2, 1.7, 2.2, 2.7, 3.2, 3.7, 4.2, 4.7], "epsilon_2": [0.0, 0.0, 0.001, 1.058, 3.375, 5.419, 6.48, 6.366, 5.564]}, "notes_on_the_results": {"remarks": ["HSE06's highest filled and lowest empty levels at Γ, which may be a defect's, lie 2.08, 2.02, 2.00, 1.88 eV apart in the cells. It puts the six levels on each side of the gap 0.64 eV further apart, on average, than r²SCAN does.", "The cells' own indices are 2.487, 2.485, 2.494, 2.412, and those cells' mean density is 4.152 g/cm³."]}, "run_times": ["melt and quench on a learned NEP in LAMMPS, and an anneal on PET-MAD-S 1.6, 6 runs (100 atoms): 714 to 1,225 s each on 4 vCPUs (AMD EPYC, Intel Xeon).", "r²SCAN+rVV10 relaxation in VASP, 6 runs (100 atoms): 388 to 1,290 s each on 16 vCPUs (AMD EPYC, Intel Xeon).", "r²SCAN response to a field in VASP, 4 runs (100 atoms): 1,010 to 2,191 s each on 16 vCPUs (AMD EPYC, Intel Xeon).", "r²SCAN+rVV10 force constants in VASP, 4 runs (100 atoms): 502 to 687 s each on 16 vCPUs (AMD EPYC, Intel Xeon).", "r²SCAN+rVV10 elastic constants in VASP, 6 runs (100 atoms): 728 to 1,919 s each on 16 vCPUs (AMD EPYC, Intel Xeon).", "HSE06 levels in VASP, 4 runs (100 atoms): 165 to 263 s each on 16 vCPUs (AMD EPYC, Intel Xeon).", "r²SCAN optical spectrum in VASP, 4 runs (100 atoms): 446 to 645 s each on 16 vCPUs (AMD EPYC, Intel Xeon)."]}